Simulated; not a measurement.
{"formula": "TiV(PO4)3", "space_group": "R3c", "property": "orbital make-up of the electronic states", "method": {"name": "r²SCAN, with Löwdin's projections of the states", "program": "our DFT code", "known_error": "In our tests on 61 crystals, our DFT code and VASP agreed within 0.05 eV on a centre and 1 point on a share nine times in ten, but another choice of orbitals often changes a share by 10 to 60% of itself, and typically moves a centre by 0.1 eV, or by 0.3 for an early metal's d and 0.7 for a metal's p."}, "notes": ["Our DFT code projects the states on free atoms' orbitals, made orthogonal by Löwdin's method, and our own script averages over energy, so counts and shares are approximate.", "A shell's centre is the mean energy of the middle 80% of its filled states, over all its element's atoms, and its marks are the means around their 10% and 90% points. Its count includes its share of the bonds, so a formally empty shell has one too.", "What a shell has below the lowest energy that is counted, as in the 2s bands of N, O and F, is left out, so its count can be short.", "Energies are from the valence-band top, and states are counted down to −12 eV. A shell may have gaps between its marks, so its centre is a mean and needn't be a level. Weight in a distant band can pull a mark far out, and the centre too.", "The shares of the highest filled and the lowest empty state are means over any states that are degenerate with them. Those within 0.3 eV can differ, since a flatter band nearby can outweigh that state.", "The rest of the states lies in shells that aren't named, such as most elements' outer s, or in no orbital, as between the atoms. Most metals' empty p shells aren't projected on, so their neighbours' counts and shares take in part of that weight.", "The remaining notes are on the crystal's structure and ground state.", "The gap in r²SCAN is typically 20 to 30% too narrow, by our tests."], "structure": {"cell": {"a": 8.473, "c": 21.513}, "sites": [["Ti", "6a", 0, 0, 0.0005], ["V", "6a", 0, 0, 0.2225], ["P", "18b", 0.0567, 0.3834, 0.2784], ["O", "18b", 0.0215, 0.1936, 0.5539], ["O", "18b", 0.0417, 0.1936, 0.2698], ["O", "18b", 0.1538, 0.4681, 0.6194], ["O", "18b", 0.1751, 0.4681, 0.3362]], "relaxed_in": "r²SCAN", "starting_structure": "a calculated one from the Materials Project"}, "values": {"filled_shells": {"Ti 3d": {"electrons_per_atom": 1.9, "centre_eV": -4.02, "lower_mark_eV": -7.2, "upper_mark_eV": -1.4}, "V 3d": {"electrons_per_atom": 2.9, "centre_eV": -4.38, "lower_mark_eV": -7.8, "upper_mark_eV": -1.5}, "P 3p": {"electrons_per_atom": 1.0, "centre_eV": -5.25, "lower_mark_eV": -6.6, "upper_mark_eV": -2.2}, "O 2p": {"electrons_per_atom": 4.9, "centre_eV": -3.02, "lower_mark_eV": -6.7, "upper_mark_eV": -0.5}}, "shares_within_0.3_eV_of_the_valence_band_top_percent": {"O 2p": 98, "V 3d": 1, "Ti 3d": 1, "the rest": 1}, "shares_within_0.3_eV_of_the_conduction_band_bottom_percent": {"V 3d": 69, "O 2p": 26, "P 3p": 2, "Ti 3d": 1, "the rest": 3}, "shares_of_the_highest_filled_state_percent": {"O 2p": 99, "the rest": 1}, "shares_of_the_lowest_empty_state_percent": {"V 3d": 71, "O 2p": 22, "P 3p": 3, "Ti 3d": 1, "the rest": 3}}, "ground_state": {"method": "r²SCAN", "program": "our DFT code", "energy_above_hull_meV_per_atom": 34, "magnetic_order": "none"}, "run_times": {"this_property": ["Our DFT code, r²SCAN single point with density of states (34 atoms, 4×4×4 k-mesh, 8×8×8 k-mesh for the density of states): 74 s on 16 vCPUs (AMD EPYC)."]}}